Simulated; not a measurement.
{"formula": "Sc8C3Se2", "space_group": "C2/m", "property": "orbital make-up of the electronic states", "method": {"name": "r²SCAN, with Löwdin's projections of the states", "program": "our DFT code", "known_error": "In our tests on 61 crystals, our DFT code and VASP agreed within 0.05 eV on a centre and 1 point on a share nine times in ten, but another choice of orbitals often changes a share by 10 to 60% of itself, and typically moves a centre by 0.1 eV, or by 0.3 for an early metal's d and 0.7 for a metal's p."}, "notes": ["Our DFT code projects the states on free atoms' orbitals, made orthogonal by Löwdin's method, and our own script averages over energy, so counts and shares are approximate.", "A shell's centre is the mean energy of the middle 80% of its filled states, over all its element's atoms, and its marks are the means around their 10% and 90% points. Its count includes its share of the bonds, so a formally empty shell has one too.", "Energies are from the Fermi level, and states are counted down to −17 eV. A shell may have gaps between its marks, so its centre is a mean and needn't be a level. Weight in a distant band can pull a mark far out, and the centre too.", "Densities of states are of both spins, and are converged to about 5%, except beside narrow peaks and in dips. Those at the Fermi level are averaged over about 0.1 eV, so beside a steep edge they take in its tail.", "The rest of the states lies in shells that aren't named, such as most elements' outer s, or in no orbital, as between the atoms. Most metals' empty p shells aren't projected on, so their neighbours' counts and shares take in part of that weight.", "The d shell of Sc is wide enough to take in part of the neighbours' states, so its weight in the filled states and at the Fermi level can be too high.", "These states are calculated without spin–orbit coupling, which would split Se 4p."], "caution": "The crystal's structure or ground state is in some doubt; see the notes after the results.", "structure": {"cell": {"a": 12.713, "b": 6.937, "c": 5.894, "beta": 108.94}, "sites": [["Sc", "4i", 0.1014, 0, 0.7434], ["Sc", "4i", 0.3963, 0, 0.2736], ["Sc", "8j", 0.1008, 0.2369, 0.2409], ["C", "2a", 0, 0, 0], ["C", "4h", 0, 0.2544, 0.5], ["Se", "4i", 0.2529, 0, 0.5161]], "relaxed_in": "r²SCAN", "starting_structure": "a calculated one from the Alexandria database"}, "values": {"filled_shells": {"Sc 3d": {"electrons_per_atom": 1.8, "centre_eV": -2.22, "lower_mark_eV": -7.2, "upper_mark_eV": -0.2}, "C 2p": {"electrons_per_atom": 3.5, "centre_eV": -2.54, "lower_mark_eV": -3.6, "upper_mark_eV": -1.9}, "Se 4p": {"electrons_per_atom": 4.7, "centre_eV": -4.78, "lower_mark_eV": -5.7, "upper_mark_eV": -2.9}}, "states_at_the_fermi_level_per_eV_per_atom": 0.65, "mean_states_per_eV_per_atom_in_ranges_from_the_fermi_level": {"−1.5 to 0 eV": 0.4, "−0.3 to 0 eV": 0.63, "0 to 0.3 eV": 0.65, "0 to 1.5 eV": 0.61}, "shares_at_the_fermi_level_percent": {"Sc 3d": 84, "C 2p": 3, "Se 4p": 1, "the rest": 12}, "states_at_the_fermi_level_per_eV_per_atom_of_its_element": {"Sc 3d": 0.88, "C 2p": 0.076, "Se 4p": 0.045}}, "ground_state": {"method": "r²SCAN", "program": "our DFT code", "energy_above_hull_meV_per_atom": 52, "magnetic_order": "ferromagnetic", "kind_of_order_is_decided_in_this_method": false}, "notes_on_the_results": {"notes": ["Within 1.5 eV of the Fermi level the density of states, per eV and atom and averaged over about 0.1 eV, is highest (0.74) at +1.10 eV. Within 1.5 eV of the Fermi level it is lowest (0.081) at the lower end of that range.", "The remaining notes are on the crystal's structure and ground state.", "The magnetic order is undecided, since a rougher run with opposed spins, which are slight within the atomic spheres, ended near or below parallel spins and wasn't followed up. DFT often gives a metal weak moments that the real one lacks, so this one's may not be real."]}, "run_times": {"this_property": ["Our DFT code, r²SCAN single point with density of states (13 atoms, 252 k-points, 1,452-point k-mesh for the density of states, spin-polarised): 2.1 min on 16 vCPUs (AMD EPYC)."]}}